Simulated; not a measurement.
{"formula": "Sc2PdAg", "space_group": "P4/mmm", "property": "surface energy and work function", "of": {"face": "(1 0 0)", "terminations": ["2 Sc, with PdAg at 1.67 Å beneath it as cut", "PdAg, with 2 Sc at 1.67 Å beneath it as cut"]}, "method": {"name": "r²SCAN on a slab", "program": "dft", "known_error": "In our r²SCAN tests, work functions were 0.2 eV too low on average and up to 0.7 (37 faces of 16 crystals), and five elements' mean surface energies within 21% of measurement; compounds' are untested."}, "notes": ["The surface stress is rough: in our test on one face of a metal, it went from 0.8 to 1.9 N/m with the mesh and the thickness.", "The slab's two sides differ, so its energy and stress are their means, and any pair of numbers is in the order of the terminations.", "The slab is bare and stoichiometric. A learned potential (PET-OMat) chose its cut and starting positions, from which r²SCAN relaxed it, with its middle held. A reconstruction may have been missed, and no other thickness was tried."], "caution": "The crystal's structure or ground state is in some doubt; see the notes after the results.", "values": {"mean_surface_energy_J_per_m2": 1.49, "work_function_eV": [3.38, 4.15], "mean_tensile_surface_stress_averaged_over_directions_N_per_m": 0.9, "outer_atoms_move_out_from_slab_middle_A": [{"Sc": -0.1}, {"Pd": -0.29, "Ag": 0.01}]}, "structure": {"cell": {"a": 3.34, "c": 6.771}, "sites": [["Sc", "2g", 0, 0, 0.2378], ["Pd", "1c", 0.5, 0.5, 0], ["Ag", "1d", 0.5, 0.5, 0.5]], "relaxed_in": "r²SCAN", "starting_structure": "a calculated one, made by putting other elements into a structure from the Materials Project or the Crystallography Open Database and relaxing it with the learned potential PET-OMat", "slab": {"atoms": 20, "thickness_A": 16.7, "surface_cell": {"a": 3.34, "b": 6.77, "gamma": 90.0}}}, "ground_state": {"method": "r²SCAN", "program": "dft", "energy_above_hull_meV_per_atom": 3, "magnetic_order": "none"}, "notes_on_the_results": {"notes": ["The cut breaks 17.7 Sc–Ag (2.95 Å), 17.7 Sc–Pd (2.86 Å), 8.8 Sc–Sc (3.34 Å), 4.4 Ag–Ag (3.34 Å) and 4.4 Pd–Pd (3.34 Å) bonds per nm², for the two new faces together.", "Another cut of this face gives 1.59 J/m².", "The remaining notes are on the crystal's structure and ground state.", "Learned potentials relaxed some other structures of this formula and put them higher, and DFT didn't calculate them, so one may still be lower."]}, "run_times": {"this_property": ["The learned potential PET-OMat, first guess at the structure, which DFT may not use (4 atoms): 8 s on 4 vCPUs (Intel Xeon).", "The learned potential PET-OMat, screening and relaxations of candidate slabs, 4 runs (at most 112 atoms): from 23 s (1 face) to 2.3 min (14 faces) on 16 vCPUs (AMD EPYC), summing to 3.6 min.", "r²SCAN relaxation in a fixed cell, 3 runs (cell with vacuum): from 29 s (28 atoms, 44 k-points, 4 steps) to 68 s (40 atoms, 33 k-points, 5 steps) on 16 vCPUs, summing to 2.2 min.", "r²SCAN relaxation in a fixed cell (8 atoms, 121 k-points, cell with vacuum, 5 steps): 51 s on 4 vCPUs (Intel Xeon).", "r²SCAN single point, 3 runs (cell with vacuum): from 31 s (20 atoms, 136 k-points) to 57 s (28 atoms, 102 k-points) on 16 vCPUs, summing to 2.3 min.", "r²SCAN single point, 5 runs: from 18 s (4 atoms, 2,720 k-points) to 31 s (8 atoms, 1,360 k-points) on 4 vCPUs, summing to 2.0 min.", "Together these used 2.4 vCPU-hours.", "These runs were for 4 cuts of its faces together."]}}